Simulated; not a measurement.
{"formula": "Ti2AlSb3", "space_group": "P-4m2", "property": "optical response and colour of a metal", "method": {"name": "r²SCAN", "program": "dft", "known_error": "In our tests on 21 metals, its reflectance near 633 nm missed the measured one by 4 percentage points in the median, but by 19 to 28 in copper, TiN and AuAl₂, and in an earlier test by 38 in VN."}, "notes": ["The spectrum is that of independent particles, without local fields or spin–orbit coupling. The free electrons' damping isn't calculated, but taken as 0.1 eV. The transitions between bands are smeared by 0.1 eV, and their lifetimes, which would smooth peaks and dips, are left out.", "A reflectance is a flat surface's at normal incidence, and the colour is that of its mirror reflection in daylight. They and ε are means over polarisations. The film is free-standing and has that mean ε, and the sunlight is AM1.5G. The sphere is far smaller than the wavelength, and a value for a range is a mean over photon energy.", "The lowest plasmon is taken as the first energy at which ε₁ rises through zero with an ε₂ under 2, or under 5 if that zero is sharp. The strongest peak of energy loss can lie far higher. Over 8 eV ε₁ often grazes zero, so the plasmon can be many eV wide, and another zero could have counted. Its energy hasn't been tested against measurement."], "values": {"unscreened_plasma_energy_of_free_electrons_eV": 3.42, "least_unscreened_plasma_energy_over_polarisations_eV": 1.57, "polarisation_of_plasmon_and_onset": "across c", "lowest_plasmon_eV": 17.07, "interband_onset_eV": null, "reflectance_percent": {"450 nm": 52, "550 nm": 49, "633 nm": 51, "650 nm": 52}, "permittivity_at_633_nm": {"ε1": 13, "ε2": 23}, "interband_ε2": {"0.5 eV": 26, "0.75 eV": 23, "1 eV": 20, "1.25 eV": 15, "1.5 eV": 15, "2 eV": 22, "3 eV": 25, "5 eV": 14}, "colour_CIELAB": {"L*": 76, "a*": 1, "b*": -2, "C*": 2}, "sunlight_absorbed_by_an_opaque_piece_percent": 49, "daylight_through_a_10_nm_film_percent": 20, "width_of_hyperbolic_range_eV": 0.0, "absorption_of_a_small_sphere_in_water_um2_per_um3": {"400 to 700 nm": 8.1, "700 to 1350 nm": 4.3}, "mean_interband_ε2_from_800_to_2500_nm": 19}, "structure": {"cell": {"a": 3.825, "c": 8.348}, "sites": [["Ti", "2g", 0, 0.5, 0.2601], ["Al", "1a", 0, 0, 0], ["Sb", "1b", 0.5, 0.5, 0], ["Sb", "2g", 0, 0.5, 0.6183]], "relaxed_in": "r²SCAN", "starting_structure": "a calculated one, made by putting other elements into a structure from the Materials Project or the Crystallography Open Database and relaxing it with the learned potential PET-OMat"}, "ground_state": {"method": "r²SCAN", "program": "dft", "energy_above_hull_meV_per_atom": 57, "magnetic_order": "none"}, "notes_on_the_results": {"notes": ["The free electrons' plasma energy is 3.42 eV (4.0 across c and 1.6 along c). The plasmon is given for light polarised across c, where the crystal conducts best. That polarisation's ε₁ first rises through zero at 0.88 eV, but with an ε₂ of 24 that is too damped to count as a plasmon. The lowest zero that is sharp, or has little loss, is the plasmon at 17.07 eV.", "Up to 8 eV, the mean ε₂ of the transitions between bands has a local peak of 25 at 3.0 eV. For light polarised across c, the ε₂ of the transitions between bands is already over 1 at 0.3 eV, the lowest energy that is looked at, so no onset is given. A clear window, in which it stays under 1 just above the plasmon, is looked for only where the plasmon lies under 5 eV.", "At 633 nm, depending on the polarisation, it reflects 50% across c and 54% along c, a contrast of 5 points by the unrounded values.", "The absorption of a small sphere of it in water has no strong, clear peak between 0.5 and 5 eV, but rises to 37 μm² per μm³ by 5 eV. The sphere's plasmon needs ε₁ near −3.5 and a small ε₂.", "From 0.3 eV, the lowest energy that is looked at, to 0.87 eV, ε₁ is negative for one polarisation and positive for another, and that is the widest of several such stretches. But to count as hyperbolic it has to be larger in size than ε₂ in both, and no such range is 0.05 eV wide. Within that stretch it comes nearest at 0.55 eV, where ε is −23 + 33i across c and 18 + 28i along c."]}, "run_times": {"this_property": ["r²SCAN single point with independent-particle optics (6 atoms, 486 k-points, 83 bands, k·p interpolation between the k-points): 63 s on 4 vCPUs (AMD EPYC)."]}}